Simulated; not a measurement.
{"formula": "Sc4CoAs", "space_group": "Pnma", "property": "plasma frequency and Fermi velocity", "method": {"name": "r²SCAN", "program": "The DFT code and BoltzTraP2 26.3.1", "known_error": "In our tests on 28 metals, its plasma frequencies missed the measured ones by 13% in the median and were mostly too high, most of all in the magnets Fe and FeSn, at 1.7 and 2.6 times the measured."}, "notes": ["BoltzTraP2 interpolated the bands from 225 irreducible k-points. The sums over the Fermi surface are at 300 K, without spin–orbit coupling. The plasma frequency is Drude's, unscreened. All electrons are taken to have one mean free path λ, which isn't calculated. Correlations that make electrons heavier are left out.", "These are the figures of the magnetic order that is given, and can change much with that order.", "The remaining notes are on the crystal's structure and ground state.", "r²SCAN puts the magnetic metals Cr, Fe and Co too low in energy beside many of their compounds, so one that has been made can seem unstable, most of all where that element is among its competing phases.", "r²SCAN can give a metal moments that are too large, or that the real one lacks, and can choose the wrong order."], "caution": "The crystal's structure or ground state is in some doubt; see the notes after the results.", "values": {"plasma_frequency_eV": 1.61, "rms_fermi_velocity_1e5_m_per_s": 2.08, "resistivity_times_mean_free_path_1e-16_ohm_m2": 44.1, "lowest_plasma_frequency_eV": 0.59, "highest_plasma_frequency_eV": 2.53, "resistivity_times_mean_free_path_along_best_axis_1e-16_ohm_m2": 18.9, "resistivity_times_mean_free_path_along_worst_axis_1e-16_ohm_m2": 230, "spin_polarisation_of_current_percent": 14}, "structure": {"cell": {"a": 7.184, "b": 3.822, "c": 16.97}, "sites": [["Sc", "4c", 0.012, 0.25, 0.0673], ["Sc", "4c", 0.0317, 0.25, 0.7821], ["Sc", "4c", 0.1372, 0.25, 0.5538], ["Sc", "4c", 0.1445, 0.25, 0.353], ["Co", "4c", 0.246, 0.25, 0.9419], ["As", "4c", 0.2662, 0.25, 0.1911]], "relaxed_in": "r²SCAN", "starting_structure": "a calculated one from the Alexandria database"}, "ground_state": {"method": "r²SCAN", "program": "dft", "energy_above_hull_meV_per_atom": 30, "magnetic_order": "ferromagnetic", "kind_of_order_is_decided_in_this_method": false}, "notes_on_the_results": {"notes": ["The plasma frequency is 2.53 eV along b, 1.02 along a and 0.59 along c, with a root mean square of 1.61.", "The resistivity times λ is 18.9 × 10⁻¹⁶ Ω m² along b, 93.2 along a and 230 along c, with a harmonic mean of 44.1.", "The mean plasma frequency is 1.22 eV for the majority spin and 1.06 eV for the minority spin, which add in squares. In these sums the two spins have 0.29 and 0.16 states per eV and atom, with root-mean-square velocities of 1.97 and 2.27 × 10⁵ m/s. With one relaxation time, the current's spin polarisation is 14%, in favour of the majority spin.", "The remaining notes are on the crystal's structure and ground state.", "The magnetic order is undecided, since the lowest states are too close to rank with confidence."]}, "run_times": {"this_property": ["r²SCAN single point with band energies, 5 runs (24 atoms, 180 k-points, spin-polarised): from 84 s (bands at 96 k-points) to 5.1 min (bands at 320 k-points) on 16 vCPUs, summing to 16 min.", "BoltzTraP2, band interpolation and Boltzmann transport, 3 runs (24 atoms, 32 bands): from 4 s (42 irreducible k-points) to 6 s (225 irreducible k-points) on 4 vCPUs (AMD EPYC), summing to 14 s.", "Together these used 4.3 vCPU-hours."]}}